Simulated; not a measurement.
{"material": "YRhSi", "space_group": "Pnma (62)", "method": "Plane-wave PAW DFT in our DFT code, on a perfect, fully ordered crystal, which may really be disordered, or stable only at another pressure or temperature. The main method, r²SCAN, relaxed it at 0 K within its space group, and searched its primitive cell for a lower electronic or magnetic state. Its Fermi surface is in r²SCAN, PBEsol, LAK (the meta-GGA of Lebeda, Aschebrock and Kümmel), HSE06 and r²SCAN with spin–orbit coupling, all from that structure and any moments, with no further search. Spin–orbit coupling is left out unless it's named. The interpolated bands were cut into sheets at a row of energies, for a thermal mean at 295 K, and Chambers's formula was summed over the electrons' semiclassical orbits on them, without magnetic breakdown. Except in any section on phonons, the scattering isn't calculated. Every state is assumed to have either the same mean free path λ or the same relaxation time, whose size then cancels from the weak-field Hall coefficient.", "definitions": "The Hall tensor R is that of E = (R B) × J, and is negative for electrons. Its mean is a third of its trace. The Hall density is 1/|eR|, from that mean, and counts the carriers only for a single round pocket. ρλ is the resistivity times an equal path, and its mean is that of the mean conductivity. The Hall mobility is the size of the mean R over the mean resistivity, so in an anisotropic metal it mixes directions. It's left out where the anisotropy is extreme, or puts it above the mobility for every choice of axes. The ballistic conductance is per area of the named plane. x lies along a, y in the plane of a and b, and z at right angles to both.", "tests": "Our tests, as shares of a Hall tensor's largest component (or of 0.5e-10 m³/C, if that is more), for assumed scattering: in the main method, finer meshes and sheets moved about 4,000 metals' tensors at 0 K by a median 0.3%, about one in 100 by over 10%, and the worst by 56%. Our own sum over the triangles stands in for the orbits where the usual sheets failed, where ρλ differs over tenfold between directions, or where the tensors at 0 and 295 K lie very far apart. In PBEsol, VASP with BoltzTraP2 repeated 131 cells of up to 8 atoms within a median 2.5% for equal paths and 5% for equal times, though a tenth were over about 20% off, and the worst 73%. The finer settings moved the mean transverse magnetoresistance at 100 T nm by a median 0.3% of itself and up to 20%, where it's over 0.001%. HSE06's k-mesh is twice as coarse as the others', and neither it nor the phonons' meshes were tested.", "lab_check": "Our Hall coefficients missed their lab check, which was fixed beforehand for equal paths. In 15 nonmagnetic compounds at room temperature, two of them silicides and none an aluminide, the main method's differed from the measured ones by a median 59%, with one sign wrong, and 5 of 14 elements' signs were wrong too. For equal times the compounds' differed by 57%, with no sign wrong. With the phonons' own scattering they differed by 39%, with no sign wrong, in the 14 that gave a value. Most of the measurements are of films or were read off figures, and three doubtful ones were left out. Other studies of three of our worst misses, which we looked for only afterwards, differ from those used by up to tenfold and lie nearer to ours, so these figures may overstate our errors up to twofold.", "series": ["Crystals in Pnma with 4 Rh, 4 Si and 4 X in the primitive cell: Hall coefficients", "Crystals in Pnma with 4 Si, 4 Y and 4 X in the primitive cell: Hall coefficients", "Crystals in Pnma with 4 Rh, 4 Y and 4 X in the primitive cell: Hall coefficients"], "doubts": ["Some of these results are doubtful; see the notes after them."], "with_the_phonons'_scattering": "Its phonons weren't calculated, so its stability is unchecked too.", "Hall_coefficient_at_295_K_for_assumed_scattering_1e-10_m3_C": {"r²SCAN": {"equal_mean_free_paths": {"field along a": 2.41, "field along b": 2.06, "field along c": -3.65, "mean": 0.274}, "equal_relaxation_times": {"field along a": 1.51, "field along b": 1.98, "field along c": -3.27, "mean": 0.072}}, "PBEsol": {"equal_mean_free_paths": {"field along a": 2.39, "field along b": 2.06, "field along c": -3.04, "mean": 0.471}, "equal_relaxation_times": {"field along a": 0.918, "field along b": 1.62, "field along c": -3.21, "mean": -0.222}}, "LAK": {"equal_mean_free_paths": {"field along a": 2.46, "field along b": 2.19, "field along c": -3.78, "mean": 0.29}, "equal_relaxation_times": {"field along a": 1.67, "field along b": 2.14, "field along c": -3.37, "mean": 0.148}}, "HSE06": {"equal_mean_free_paths": {"field along a": 2.44, "field along b": 2.33, "field along c": -5.03, "mean": -0.086}, "equal_relaxation_times": {"field along a": 2.33, "field along b": 2.58, "field along c": -3.27, "mean": 0.547}}, "r²SCAN with spin–orbit coupling": {"equal_mean_free_paths": {"field along a": 2.48, "field along b": 2.38, "field along c": -3.71, "mean": 0.382}, "equal_relaxation_times": {"field along a": 1.62, "field along b": 2.08, "field along c": -3.34, "mean": 0.119}}}, "its_mean_for_equal_paths": {"sign": "The methods disagree on its sign.", "range_across_methods_1e-10_m3_C": 0.557, "as_percent_of_their_mean_size": 190.0, "equal_times_give_the_opposite_sign_in": ["PBEsol", "HSE06"]}, "from_that_mean": {"r²SCAN with spin–orbit coupling": {"sign": "as of holes", "Hall_density_1e22_per_cm3": 16.3, "Hall_density_per_atom": 2.94, "Hall_mobility_for_each_nm_of_path_cm2_V_s": 0.17}}, "by_band_in_r²SCAN_for_equal_paths": {"about": "The bands near the Fermi level, upwards in energy, but for those with next to no part. Two that a screw axis sticks together on a face of the zone count as one.", "bands": [{"percent_of_the_conductivity": 46.3, "part_of_the_mean_Hall_coefficient_1e-10_m3_C": 3.73}, {"percent_of_the_conductivity": 53.7, "part_of_the_mean_Hall_coefficient_1e-10_m3_C": -3.45}]}, "magnetoresistance": {"about": "The rise of the resistivity in a field, in % and to no finer than 0.001, for equal paths. It depends only on the field times the path. A mean is over fields and currents along x, y and z. These values have no lab check.", "transverse_mean": {"r²SCAN": {"100 T nm": 0.5, "1000 T nm": 20.0}, "PBEsol": {"100 T nm": 0.63, "1000 T nm": 22.0}, "LAK": {"100 T nm": 0.49, "1000 T nm": 20.0}, "HSE06": {"100 T nm": 0.43, "1000 T nm": 21.0}, "r²SCAN with spin–orbit coupling": {"100 T nm": 1.2, "1000 T nm": 28.0}}, "longitudinal_mean": {"r²SCAN": {"100 T nm": 0.24, "1000 T nm": 9.6}, "PBEsol": {"100 T nm": 0.34, "1000 T nm": 11.0}, "LAK": {"100 T nm": 0.23, "1000 T nm": 9.2}, "HSE06": {"100 T nm": 0.18, "1000 T nm": 8.5}, "r²SCAN with spin–orbit coupling": {"100 T nm": 0.24, "1000 T nm": 7.1}}, "in_r²SCAN_at_100_T_nm": {"field along x": {"current along x": 0.29, "current along y": 0.34, "current along z": 0.85}, "field along y": {"current along x": 0.36, "current along y": 0.12, "current along z": 0.45}, "field along z": {"current along x": 0.72, "current along y": 0.27, "current along z": 0.31}}}, "Fermi_surface": {"r²SCAN": {"rho_lambda_1e-16_ohm_m2": {"along a": 29.3, "along b": 15.5, "along c": 27.1, "mean": 22.2}, "mean_speed_1e5_m_s": 3.98, "ballistic_conductance_1e15_S_m2": {"(001)": 0.27, "(100)": 0.283, "(010)": 0.407, "(110)": 0.385, "(101)": 0.294, "(011)": 0.4, "(111)": 0.378}}, "PBEsol": {"rho_lambda_1e-16_ohm_m2": {"along a": 26.6, "along b": 15.3, "along c": 26.9, "mean": 21.4}, "mean_speed_1e5_m_s": 3.69, "ballistic_conductance_1e15_S_m2": {"(001)": 0.279, "(100)": 0.306, "(010)": 0.418, "(110)": 0.397, "(101)": 0.306, "(011)": 0.409, "(111)": 0.387}}, "LAK": {"rho_lambda_1e-16_ohm_m2": {"along a": 29.4, "along b": 15.7, "along c": 27.6, "mean": 22.4}, "mean_speed_1e5_m_s": 4.02, "ballistic_conductance_1e15_S_m2": {"(001)": 0.265, "(100)": 0.281, "(010)": 0.404, "(110)": 0.382, "(101)": 0.292, "(011)": 0.396, "(111)": 0.374}}, "HSE06": {"rho_lambda_1e-16_ohm_m2": {"along a": 34.0, "along b": 17.0, "along c": 30.5, "mean": 24.8}, "mean_speed_1e5_m_s": 4.49, "ballistic_conductance_1e15_S_m2": {"(001)": 0.237, "(100)": 0.245, "(010)": 0.368, "(110)": 0.347, "(101)": 0.257, "(011)": 0.361, "(111)": 0.34}}, "r²SCAN with spin–orbit coupling": {"rho_lambda_1e-16_ohm_m2": {"along a": 29.6, "along b": 15.6, "along c": 28.0, "mean": 22.5}, "mean_speed_1e5_m_s": 3.94, "ballistic_conductance_1e15_S_m2": {"(001)": 0.263, "(100)": 0.279, "(010)": 0.404, "(110)": 0.382, "(101)": 0.289, "(011)": 0.397, "(111)": 0.374}}}, "at_0_K": {"Hall_coefficient_1e-10_m3_C": {"r²SCAN": {"equal_mean_free_paths": {"field along a": 2.41, "field along b": 2.13, "field along c": -3.69, "mean": 0.283}, "equal_relaxation_times": {"field along a": 1.47, "field along b": 1.94, "field along c": -3.37, "mean": 0.012}}}, "largest_change_of_a_component_with_finer_meshes_and_sheets_in_r²SCAN": {"equal_mean_free_paths": {"1e-10_m3_C": 0.007, "percent_of_the_largest_component": 0.2}, "equal_relaxation_times": {"1e-10_m3_C": 0.01, "percent_of_the_largest_component": 0.3}}}, "copper_calculated_likewise": {"Hall_coefficient_at_295_K_1e-10_m3_C": {"with_the_phonons'_scattering": {"r²SCAN": -0.399, "PBEsol": -0.389, "RPBE": -0.477}, "equal_mean_free_paths": {"r²SCAN": -0.357, "PBEsol": -0.358, "LAK": -0.35, "HSE06": -0.375}, "equal_relaxation_times": {"r²SCAN": -0.452, "PBEsol": -0.453, "LAK": -0.444, "HSE06": -0.472}}, "transverse_magnetoresistance_at_100_T_nm_percent": {"r²SCAN": 0.027, "PBEsol": 0.027, "LAK": 0.027, "HSE06": 0.028}}, "structure_in_r²SCAN": {"conventional_cell": {"lengths_A": [6.8966, 4.23, 7.3977], "angles_deg": [90.0, 90.0, 90.0]}, "primitive_vectors_A": [[6.8966, 0.0, 0.0], [0.0, 4.23, 0.0], [0.0, 0.0, 7.3977]], "fractional_sites": [["Y", 0.0002, 0.25, 0.1906], ["Y", 0.4998, 0.75, 0.6906], ["Y", 0.9998, 0.75, 0.8094], ["Y", 0.5002, 0.25, 0.3094], ["Rh", 0.3477, 0.25, 0.932], ["Rh", 0.1523, 0.75, 0.432], ["Rh", 0.6523, 0.75, 0.068], ["Rh", 0.8477, 0.25, 0.568], ["Si", 0.2025, 0.25, 0.603], ["Si", 0.2975, 0.75, 0.103], ["Si", 0.7975, 0.75, 0.397], ["Si", 0.7025, 0.25, 0.897]]}, "notes_on_the_results": {"doubts": ["In HSE06 the program warned of a possible lower state, with a gap or unpaired spins, though true metals can get that warning too. None was searched for.", "In r²SCAN its bands' parts of the mean Hall coefficient for equal paths nearly cancel, so unequal scattering could change even its sign."]}, "run_times": ["r²SCAN relaxation of the crystal, with a search for lower electronic states, in our DFT code (12 atoms): 261 s on 32 vCPUs (Intel Xeon).", "r²SCAN Fermi sheets at 295 K, with their orbits in a magnetic field, in our DFT code (12 atoms): 133 s on 16 vCPUs (Intel Xeon).", "r²SCAN Fermi sheets at 0 K, with their orbits in a magnetic field, in our DFT code, 2 runs (12 atoms): 20 to 52 s each on 16 vCPUs (AMD EPYC).", "PBEsol Fermi sheets at 295 K, with their orbits in a magnetic field, in our DFT code (12 atoms): 86 s on 16 vCPUs (Intel Xeon).", "LAK Fermi sheets at 295 K, with their orbits in a magnetic field, in our DFT code (12 atoms): 67 s on 16 vCPUs (Intel Xeon).", "HSE06 Fermi sheets at 295 K, with their orbits in a magnetic field, in our DFT code (12 atoms): 85 s on 16 vCPUs (AMD EPYC).", "r²SCAN with spin–orbit coupling Fermi sheets at 295 K, with their orbits in a magnetic field, in our DFT code (12 atoms): 549 s on 16 vCPUs (Intel Xeon)."]}